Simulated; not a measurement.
{"formula": "Y6AgGe2S14", "space_group": "P1", "property": "refractive index and optical absorption", "method": {"name": "r²SCAN by independent particles, moved to HSE06's gap, without excitons, local fields, phonons or spin–orbit coupling", "program": "dft", "known_error": "We have no test on magnets, and in our tests on 54 other crystals with direct gaps over 1.2 eV, it missed the refractive index measured below the gap by 3% on average."}, "notes": ["The onsets share the error of HSE06's gap. We have no test on such magnets, and in our tests on 44 magnetic insulators of 3d metals HSE06 missed the measured gap by 0.7 eV on average.", "The remaining notes are on the crystal's structure and ground state.", "r²SCAN can choose the wrong magnetic order, or give one to a crystal that really has none."], "caution": "Some of these results are doubtful; see the notes after them.", "structure": {"cell": {"a": 5.81, "b": 9.755, "c": 9.868, "alpha": 60.74, "beta": 89.52, "gamma": 89.94}, "sites": [["Ag", "1a", 0, 0, 0], ["Y", "1a", 0.2899, 0.6461, 0.1331], ["Y", "1a", 0.2934, 0.1322, 0.219], ["Y", "1a", 0.2959, 0.2247, 0.6342], ["Y", "1a", 0.7895, 0.3577, 0.8617], ["Y", "1a", 0.7907, 0.8687, 0.7747], ["Y", "1a", 0.7949, 0.7736, 0.3613], ["Ge", "1a", 0.3698, 0.6699, 0.6651], ["Ge", "1a", 0.876, 0.3319, 0.3313], ["S", "1a", 0.0352, 0.4809, 0.4182], ["S", "1a", 0.0361, 0.0973, 0.4743], ["S", "1a", 0.0364, 0.4204, 0.098], ["S", "1a", 0.2395, 0.2525, 0.8964], ["S", "1a", 0.2399, 0.9029, 0.8441], ["S", "1a", 0.2553, 0.8354, 0.2686], ["S", "1a", 0.4995, 0.3366, 0.3256], ["S", "1a", 0.5268, 0.5812, 0.8986], ["S", "1a", 0.5319, 0.5182, 0.5818], ["S", "1a", 0.5319, 0.9047, 0.5221], ["S", "1a", 0.7441, 0.1652, 0.7287], ["S", "1a", 0.7587, 0.0959, 0.1561], ["S", "1a", 0.7621, 0.7456, 0.0959], ["S", "1a", 0.9937, 0.6654, 0.6683]], "relaxed_in": "r²SCAN", "starting_structure": "a calculated one from the Materials Project"}, "values": {"refractive_index_at_long_wavelengths": 2.85, "electronic_permittivity": 8.15, "refractive_index_at_589_nm": 2.73, "refractive_index_at_589_nm_by_polarisation": {"at 19° from b": 2.67, "at 23° from c": 2.71, "at 19° from a": 2.81}, "birefringence_at_long_wavelengths": 0.274, "birefringence_at_589_nm": 0.131, "abbe_number": null, "onset_of_direct_absorption_at_1_per_μm_eV": 0.84, "onset_above_band_gap_eV": 0.04, "onset_of_direct_absorption_at_10_per_μm_eV": 0.93, "direct_absorption_at_589_nm_per_μm": 8.4, "efficiency_of_an_ideal_solar_cell_0.5_μm_thick_by_direct_absorption_percent": 21.7}, "ground_state": {"method": "r²SCAN", "program": "dft", "energy_above_hull_meV_per_atom": 24, "magnetic_order": "antiferromagnetic"}, "notes_on_the_results": {"notes": ["Every transition is moved up by 0.51 eV, which makes the least direct gap 0.84 eV, as in HSE06. The band gap in HSE06 is 0.80 eV, and without phonons nothing is absorbed between the two.", "The transition across r²SCAN's least direct gap is forbidden or nearly so: its Kane energy 2|p|²/m is under 0.01 eV. No transition at that point up to 3.0 eV higher has a mean Kane energy of 1 eV. But absorption is strong just above that gap, so the transition across the least direct gap doesn't describe the edge.", "The polarisations' onsets lie close together: their spread, from where one reaches 1 per μm to where all do, is 0.01 eV.", "Up to 8 eV, the mean ε₂, smoothed by 0.1 eV, has peaks of 3.6 at 1.0 eV, 2.0 at 1.5 eV, 2.1 at 2.1 eV and 10 at 6.0 eV.", "Light of 589 nm lies above the direct gap, so the index there is the real part of a complex one, which we haven't tested and which can change fast with the wavelength. The mean index doesn't rise from 656 nm to 486, where it is 2.91 and 2.75, so it has no Abbe number.", "Sunlight (AM1.5G) offers 54.5 mA/cm² above the band gap of 0.80 eV, of which a film 500 nm thick on a mirror, with no reflection at its front, absorbs 46.1. With only the radiative loss of a perfect absorber with that gap, a film's efficiency would be 21.7%. That is as uncertain as the absorption near the edge.", "The shift exceeds the gap that it corrects, so the strength of the absorption near the edge is uncertain. Where that absorption is strong, the index is uncertain too, even at long wavelengths. In a magnet one shift for all transitions is crude, and those within an ion's own shell, which colour many such crystals, are missing.", "The remaining notes are on the crystal's structure and ground state.", "The crystal's relaxation began in space group P3 with 23 atoms in the primitive cell, and didn't keep that symmetry.", "In r²SCAN, a gap as narrow as this crystal's is often half the real one, or less."]}, "run_times": {"this_property": ["HSE06 single point with band energies (46 atoms, 6 k-points, bands at 8 k-points, spin-polarised): 5.7 min on 32 vCPUs (Intel Xeon).", "PBEsol+U single point (46 atoms, 4 k-points, spin-polarised): 40 s on 4 vCPUs (Intel Xeon).", "HSE06 single point (46 atoms, 6 k-points, spin-polarised): 1.8 min on 32 vCPUs (Intel Xeon).", "r²SCAN single point with independent-particle optics (46 atoms, 48 k-points, 24-point k-mesh for the optics, 441 bands, k·p interpolation between the k-points, spin-polarised): 7.7 min on 16 vCPUs (Intel Xeon).", "r²SCAN single point with independent-particle optics (46 atoms, 48 k-points, 1 k-point for the optics, 116 empty bands, spin-polarised): 9.7 min on 16 vCPUs (Intel Xeon).", "Together these used 8.6 vCPU-hours."]}}